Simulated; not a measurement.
{"formula": "AgCrIO6", "space_group": "P-31c", "property": "electric field gradients and quadrupole couplings", "method": {"name": "r²SCAN", "program": "dft", "known_error": "In our tests on 74 crystals, none a known magnet or with a U, 83 quadrupole couplings lay typically 10% from the measured ones, but small ones can be far off, and in four salts with nearly degenerate d orbitals Fe's Mössbauer splittings were mostly 1.6 to 3 times too large."}, "notes": ["The gradients are for atoms at rest. Vzz is the tensor's principal value of largest size. A coupling is the size of eQVzz/h, for the isotope's tabulated quadrupole moment Q (Stone, IAEA, INDC(NDS)-0833, 2021).", "Spin–orbit coupling is left out, which can move the gradients at and beside I. In our tests it moved some heavy elements' by next to nothing, and Bi's in Bi₂Se₃ by over half.", "The remaining notes are on the crystal's structure and ground state.", "Without a U, r²SCAN can turn an insulating oxide or halide with moments into a metal.", "r²SCAN can give a metal moments that are too large, or that the real one lacks, and can choose the wrong order."], "caution": "Some of these results are doubtful; see the notes after them.", "structure": {"cell": {"a": 5.088, "c": 9.877}, "sites": [["Ag", "2b", 0, 0, 0], ["Cr", "2c", "1/3", "2/3", 0.25], ["I", "2d", "2/3", "1/3", 0.25], ["O", "12i", 0.0057, 0.3799, 0.6424]], "relaxed_in": "r²SCAN", "starting_structure": "a calculated one from the Alexandria database"}, "values": {"sites": {"Ag": {"Vzz_1e21_V_per_m2": -4.27, "asymmetry": 0.58}, "Cr": {"Vzz_1e21_V_per_m2": -2.74, "asymmetry": 0.35, "isotope": "53Cr", "quadrupole_coupling_size_MHz": 9.95, "highest_NQR_line_MHz": 5.07}, "I": {"Vzz_1e21_V_per_m2": 5.14, "asymmetry": 0.04, "Vzz_axis": "at 70° to its shortest bond (to O)", "isotope": "127I", "quadrupole_coupling_size_MHz": 85.5, "highest_NQR_line_MHz": 25.6}, "O": {"Vzz_1e21_V_per_m2": 12.8, "asymmetry": 0.57, "isotope": "17O", "quadrupole_coupling_size_MHz": 7.93, "highest_NQR_line_MHz": 2.25}}}, "ground_state": {"method": "r²SCAN", "program": "dft", "energy_above_hull_meV_per_atom": 66, "magnetic_order": "ferromagnetic"}, "notes_on_the_results": {"notes": ["By Löwdin's projections, I's p orbital along the axis of Vzz holds 0.82 electrons, and the two across it 0.83 each on average. These counts move charge from anions to cations, so they compare only between sites with like neighbours, and to about 0.03 electron. In our tests an imbalance of under 0.2 electron followed the gradient poorly.", "At Ag, Cr and O, a coarser mesh of k-points may change the gradient by up to a quarter, or by 0.04 × 10²¹ V/m² where it is small.", "The gradients are those of the magnetic state, whose order, uneven filling of the orbitals or slight distortion can give a site a gradient or an asymmetry that the structure's symmetry forbids. Where it makes a site's atoms differ, the largest is given. Vzz runs from +11.7 to +12.8 at O. An NQR line leaves out the hyperfine field of that order, which would split it.", "The remaining notes are on the crystal's structure and ground state.", "A distortion to a lower symmetry strains the crystal by up to 2.1% and shifts atoms by up to 0.10 Å, which is averaged out in the structure that is given."]}, "run_times": {"this_property": ["r²SCAN single point with electric field gradients, 2 runs (18 atoms, spin-polarised): 1.7 min (432 k-points) and 2.7 min (960 k-points) on 16 vCPUs (Intel Xeon).", "r²SCAN single point (18 atoms, 432 k-points, spin-polarised): 87 s on 16 vCPUs (Intel Xeon).", "Together these used 93 vCPU-minutes."]}}